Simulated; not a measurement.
{"formula": "AlAs", "space_group": "F-43m", "property": "a dopant's or impurity's charge states, levels and formation energy", "of": {"defect": "interstitial H"}, "series": ["Guests between the atoms in AlAs (F-43m)", "H between the atoms in different crystals"], "results": {"r²SCAN": {"method": {"name": "r²SCAN supercell at one k-point, searched from several starting structures in PBEsol, corrected for its size, and set against HSE06's band edges, with the energies of the states that are stable or nearly so from a larger supercell of 128 atoms", "program": "VASP 6.6.1 for the supercells and the alignment of the band edges, and our DFT code for the host's permittivities, gap in HSE06 and competing phases, with our own scripts for the search, the relaxations and the size correction", "known_error": "As it's run here, 10 levels of interstitial hydrogen were 0.07 eV from measured ones on average, or 25% of their mean depth, and mostly too deep. The tests of the method as it's run here weren't blind: the calculation, and our rules for which values count, were refined after results on those cases had been seen, though nothing was fitted to them. With earlier builds and no larger supercell, a blind test passed our mark on hydrogen in eight semiconductors, whose depths were 0.07 eV from measured ones on average (17% of the mean depth). Formation energies were checked only for 8 interstitial 3d metals in Si, and were 0.43 eV (16%) from measured ones on average, and mostly too low.", "formation_energies": "They are VASP's, all raised by 0.02 eV, which is our DFT code's difference from it on single points at a charge of −1, each with its own elements. That is because VASP's PAW files here are lighter."}, "values": {"host_band_gap_in_HSE06_eV": 2.09, "stable_charges": [1, -1], "transition_levels": [{"charges": "+1/-1", "above_valence_band_eV": 1.03, "below_conduction_band_eV": 1.06}], "formation_energy_with_fermi_level_at_valence_band_top_eV": {"+1": 1.13, "-1": 3.19}, "formation_energy_with_fermi_level_in_mid_gap_eV": 2.15, "growth_for_these_energies": {"favours_the_defect": "most", "chemical_potentials_from_elements_at_0_K_eV": {"H": -0.71}, "in_equilibrium_with": ["H₂ gas at 1000 K and 1 bar"]}}, "bader_charges": {"method": "Bader's partition of r²SCAN's density in our DFT code, on VASP's structures and spins, in units of e. They are usually much smaller than formal charges.", "by_the_cell's_charge": {"+1": {"guest": -0.46, "nearest_neighbours": [{"element": "Al", "count": 1, "mean_charge": 2.09, "in_the_perfect_crystal": 2.11}, {"element": "As", "count": 1, "mean_charge": -1.11, "in_the_perfect_crystal": -2.11}]}, "−1": {"guest": -0.81, "nearest_neighbours": [{"element": "Al", "count": 2, "mean_charge": 2.15, "in_the_perfect_crystal": 2.11}]}}}, "second_code": {"method": "Our DFT code repeated the stable states in r²SCAN as single points on VASP's structures and spins, with its own PAW files and its own energies of the elements. It then searched each for a lower electronic state, with the spin free and the atoms held. The structures, the band edges, any change in a larger supercell and any hydrogen-like estimate are taken from the first calculation, so those aren't checked.", "levels_above_valence_band": {"(+1/−1)": {"VASP_eV": 1.03, "dft_eV": 1.04, "difference_as_percent_of_the_gap": 0.3}}, "formation_energy_from_the_elements_in_mid_gap": {"VASP_eV": 1.42, "dft_eV": 1.44, "difference_as_percent": 1.2}, "search_by_charge": {"+1": "It found no state more than 0.05 eV lower.", "−1": "It found no state more than 0.05 eV lower."}}}, "HSE06": {"method": {"name": "HSE06 supercell at one k-point, with the atoms relaxed from where r²SCAN left them after a search in PBEsol, and corrected for its size, with r²SCAN's changes of energy in a larger supercell of 128 atoms", "program": "Our DFT code, after the semilocal runs in VASP 6.6.1, with our own scripts for the search, the relaxations and the size correction", "known_error": "As it's run here, 10 levels of interstitial hydrogen were 0.06 eV from measured ones on average, or 23% of their mean depth. The tests of the method as it's run here weren't blind: the calculation, and our rules for which values count, were refined after results on those cases had been seen, though nothing was fitted to them. With an earlier build of VASP, no larger supercell and the atoms held, a blind test passed our mark on hydrogen in eight semiconductors, whose depths were 0.09 eV from measured ones on average (20% of the mean depth)."}, "values": {"host_band_gap_eV": 2.09, "stable_charges": [1, -1], "transition_levels": [{"charges": "+1/-1", "above_valence_band_eV": 1.03, "below_conduction_band_eV": 1.06}]}}, "DD-RSH-CAM": {"method": {"name": "DD-RSH-CAM supercell at one k-point, with the atoms relaxed from where r²SCAN left them after a search in PBEsol, and corrected for its size, with r²SCAN's changes of energy in a larger supercell of 128 atoms", "program": "Our DFT code, after the semilocal runs in VASP 6.6.1, with our own scripts for the search, the relaxations and the size correction", "known_error": "As it's run here, 10 levels of interstitial hydrogen were 0.18 eV from measured ones on average, or 67% of their mean depth, and mostly too deep. We count that as a miss. The tests of the method as it's run here weren't blind: the calculation, and our rules for which values count, were refined after results on those cases had been seen, though nothing was fitted to them. With an earlier build of VASP, no larger supercell and the atoms held, a blind test passed our mark on hydrogen in eight semiconductors, whose depths were 0.13 eV from measured ones on average (29% of the mean depth)."}, "values": {"host_band_gap_eV": 2.23, "stable_charges": [1, -1], "transition_levels": [{"charges": "+1/-1", "above_valence_band_eV": 1.12, "below_conduction_band_eV": 1.12}]}}}, "agreement": "The functionals r²SCAN, HSE06 and DD-RSH-CAM agree that this defect can turn positive (a donor level) or negative (an acceptor level), and that it is stable at a charge of +1 and −1. A level counts here however deep it is, and needn't dope the crystal. The one level that can be compared is (+1/−1): r²SCAN, HSE06 and DD-RSH-CAM put it 49%, 49% and 50% of the way up their gaps, and differ by 1% of the gap. These results aren't independent: the hybrids start from r²SCAN's structures and spins, or from each other's, and try no other charge, and r²SCAN takes HSE06's band edges.", "formation_energy_from_the_elements_in_mid_gap": {"about": "The guest comes from its element at 0 K, and any atom that it replaces returns to its own, so no compound limits their chemical potentials. The Fermi level is in the middle of HSE06's gap, and each method has its own lowest charge there. The elements have r²SCAN's structures and magnetic orders in each method, but for weak moments and moves worth under 0.05 eV, and any change that r²SCAN found in a larger supercell is added in each. Unless it's noted otherwise, the r²SCAN and rev-vdW-DF2 values are VASP's, shifted by our DFT code's difference from it on single points in r²SCAN. The HSE06 value comes from the same code and supercells as its levels, with no dispersion forces. The rev-vdW-DF2 value comes from single points in VASP on r²SCAN's structures and spins, at each charge within 0.5 eV of the lowest in r²SCAN. HSE06's and rev-vdW-DF2's formation energies haven't been checked against measurements.", "r²SCAN": {"program": "VASP, shifted towards our DFT code", "charge": -1, "energy_eV": 1.44}, "HSE06": {"program": "our DFT code", "charge": -1, "energy_eV": 1.43, "by_charge_with_fermi_level_at_valence_band_top_eV": {"+1": 0.42, "−1": 2.48}}, "rev-vdW-DF2": {"program": "VASP, shifted towards our DFT code", "charge": -1, "energy_eV": 1.25}, "agreement": {"on_the_sign": "they agree", "spread_eV": 0.19, "spread_as_percent_of_the_mean_size": 14}}, "explaining_quantities": {"about": "These are for the first supercell, and the charges that came out stable, except those whose energy is only an estimate. Each functional relaxes from the last one's structure, and stops once it's predicted to gain under 8 meV more (16 in r²SCAN, after its first step), so distances may be a few hundredths of an Å off its own minimum, or still the last one's. One k-point can split bonds that should be equal, by as much as 6% for a soft centre in a narrow gap, and so a splitting of that size doesn't show a real distortion. A guest's move off its site may be false too. Orbitals are Kohn–Sham ones at the supercell's one k-point, which misses the band edges, and count from that functional's own valence-band top with no correction for the cell's charge, so they aren't transition levels. The nearest atoms needn't all be bonded.", "host_band_edges_on_r²SCAN's_structure_with_the_mean_potentials_aligned": {"r²SCAN": {"valence_band_top_eV": 0.0, "conduction_band_bottom_eV": 1.81}, "HSE06": {"valence_band_top_eV": -0.24, "conduction_band_bottom_eV": 1.85}}, "host_static_permittivity_in_r²SCAN_principal_values": [10.2, 10.2, 10.2], "r²SCAN": {"moments_and_shares": "within VASP's atomic spheres", "by_charge": {"+1": {"nearest_atoms_Å": {"As": [1.56, 2.92], "Al": [1.8, 3.04]}, "largest_move_of_a_host_atom_Å": 0.44, "the_cell's_moment_μB": 0, "highest_filled_orbital": {"eV": -0.17, "percent_on_the_guest": 0}, "lowest_empty_orbital": {"eV": 1.86, "percent_on_the_guest": 6}}, "-1": {"nearest_atoms_Å": {"Al": [1.84, 1.87, 2.68, 2.68]}, "largest_move_of_a_host_atom_Å": 0.47, "the_cell's_moment_μB": 0, "highest_filled_orbital": {"eV": -0.04, "percent_on_the_guest": 0}, "lowest_empty_orbital": {"eV": 2.4, "percent_on_the_guest": 0}}}}, "HSE06": {"moments_and_shares": "Hirshfeld's and Voronoi's, in our DFT code", "by_charge": {"+1": {"nearest_atoms_Å": {"As": [1.52, 2.95], "Al": [1.85, 3.01]}, "largest_move_of_a_host_atom_Å": 0.46, "the_cell's_moment_μB": 0, "highest_filled_orbital": {"eV": -0.22, "percent_on_the_guest": 0}, "lowest_empty_orbital": {"eV": 2.31, "percent_on_the_guest": 9}}, "-1": {"no_atom_moved_in_this_functional": true, "nearest_atoms_Å": {"Al": [1.84, 1.87, 2.68, 2.68]}, "largest_move_of_a_host_atom_Å": 0.47, "the_cell's_moment_μB": 0, "highest_filled_orbital": {"eV": -0.09, "percent_on_the_guest": 0}, "lowest_empty_orbital": {"eV": 2.71, "percent_on_the_guest": 0}}}}, "DD-RSH-CAM": {"moments_and_shares": "Hirshfeld's and Voronoi's, in our DFT code", "by_charge": {"+1": {"nearest_atoms_Å": {"As": [1.51, 2.95], "Al": [1.84, 3.01]}, "largest_move_of_a_host_atom_Å": 0.45, "the_cell's_moment_μB": 0, "highest_filled_orbital": {"eV": -0.22, "percent_on_the_guest": 0}, "lowest_empty_orbital": {"eV": 2.46, "percent_on_the_guest": 9}}, "-1": {"no_atom_moved_in_this_functional": true, "nearest_atoms_Å": {"Al": [1.84, 1.87, 2.68, 2.68]}, "largest_move_of_a_host_atom_Å": 0.47, "the_cell's_moment_μB": 0, "highest_filled_orbital": {"eV": -0.09, "percent_on_the_guest": 0}, "lowest_empty_orbital": {"eV": 2.85, "percent_on_the_guest": 1}}}}}, "structure": {"host": {"relaxed_in": "r²SCAN", "relaxed_by": "our DFT code", "cell": {"a": 5.679}, "sites": [["Al", "4a", 0, 0, 0], ["As", "4c", 0.25, 0.25, 0.25]], "starting_structure": "a measured one from the Crystallography Open Database"}, "defect_in_r²SCAN": {"supercell_vectors_Å": [[-8.518, 0.0, 8.518], [0.0, 8.518, 8.518], [-8.518, 8.518, 0.0]], "the_16_nearest_atoms_from_the_guest_by_charge_Å": {"+1": [["As", 0.56, -1.04, -1.01], ["Al", -1.37, 0.83, 0.82], ["As", 0.33, 2.05, 2.06], ["Al", 1.84, 0.61, -2.35], ["Al", 1.85, -2.37, 0.64], ["As", -2.54, -0.88, 2.02], ["As", -2.55, 2.02, -0.89], ["Al", -1.19, -2.29, -2.28], ["As", 3.15, 2.0, -0.82], ["As", 3.16, -0.83, 2.01], ["Al", 1.73, 3.43, 0.57], ["Al", 1.73, 0.56, 3.44], ["As", 0.32, 1.98, -3.69], ["As", 0.32, -3.7, 2.0], ["Al", -1.08, 3.42, -2.28], ["Al", -1.07, -2.28, 3.43]], "-1": [["Al", -1.12, 0.93, -1.12], ["Al", 1.14, 0.95, 1.14], ["Al", -1.45, -1.73, 1.45], ["Al", 1.45, -1.73, -1.45], ["As", 0.0, 2.77, 0.01], ["As", 2.88, -0.3, -0.06], ["As", -2.88, -0.3, 0.06], ["As", -0.06, -0.3, 2.88], ["As", 0.06, -0.31, -2.88], ["As", 0.0, -3.11, 0.0], ["Al", 1.44, 4.05, -1.44], ["Al", -1.44, 4.05, 1.44], ["As", -2.72, 2.41, -2.72], ["As", 2.74, 2.42, 2.73], ["Al", 1.44, 1.14, -4.27], ["Al", -4.27, 1.14, 1.44]]}}}, "notes": {"on all the methods": ["Charges from +1 to −1 were calculated, in a supercell of 54 atoms whose images lie 12.0 Å apart. There, at one mean-value k-point, away from Γ, VASP relaxed 40 defect structures with PBEsol, and then, with r²SCAN, the best at each charge that the defect held. A relaxation stops, often at its first step in the second functional, once it is predicted to gain under 4 meV more in the first or 8 meV in the second (16 after its first step), and that gain is counted. One that runs out of steps may have up to 50 meV left. The size correction (after Kumagai and Oba) uses a static permittivity of 10.3. Of the structures in PBEsol, 24 began from random places, at charges of +1 and −1. Where PBEsol left other forms near the best there, the lowest few were relaxed in r²SCAN too. Last, five in PBEsol began from the best structure of a nearby charge. That stage found no clearly lower state that is counted. Since the first supercell's size can decide between close structures, one more of them, at a charge of +1, was relaxed in r²SCAN in a larger one too. No clearly lower state came of that.", "Only the nearest neighbours are listed, so longer bonds may be left out.", "Every value leaves out spin–orbit coupling, which in r²SCAN narrows the host's gap by 0.09 eV (5%).", "The host was relaxed with its symmetry kept. On a coarser k-mesh that both codes took, VASP's gap with the supercell's PAW files differs from our DFT code's in HSE06 by +0.011 eV (+0.5%), and in DD-RSH-CAM by +0.055 eV (+2.5%). The conduction-band bottom is set by our DFT code's gap, so depths below it from VASP's cells would change by as much against VASP's own.", "DD-RSH-CAM's share of exact exchange comes from the electronic permittivity in r²SCAN, and wasn't made self-consistent. Fitted to the screening in the random-phase approximation on r²SCAN's bands, its inverse range is 1.19 Å⁻¹.", "The search can still miss a lower structure. In 91 settled defects of a random sample, twelve further random starting structures at each charge that they held lowered the least energy at some Fermi level by over 0.1 eV in 11, in r²SCAN's first supercell. The median of those falls was 0.4 eV (17% of the gap), and the largest 1.9 eV. Counting unstable charges too, 27 of 424 states fell by over 0.1 eV. This record's values include no such further random structures.", "To scale any error here, 0.1 eV is 4.8% of this crystal's gap in HSE06. The tests and other runs of ours that the methods' notes cite mostly used earlier builds of the programs."], "on r²SCAN": ["Aligned by the mean electrostatic potential, HSE06's valence-band top lies 0.24 eV below r²SCAN's, and its conduction-band bottom 0.05 eV above r²SCAN's, whose gap is 1.81 eV with the supercell's settings. Unless it is said below, a deep level stays put while those edges move, so its depth changes by that edge's shift.", "With r²SCAN, VASP also relaxed the states that are stable or nearly so in a larger supercell, of 128 atoms whose images lie 16.1 Å apart, and corrected them likewise. That changed their energies by 0.00 eV at +1, +0.01 eV at 0, +0.07 eV at 0 with the hole trapped and −0.01 eV at −1. The results include those changes, while the structures and the relaxation that follows a capture are the first cell's. Any other charge takes the change of the nearest one that was repeated without a trapped carrier. Counting from the valence-band top, the first cell alone gave (+1/−1) at 1.03 eV.", "The level (+1/−1) takes more than one electron at once (negative U), and there the charge 0 lies 0.48 eV higher with its hole self-trapped (and its self-interaction taken out).", "At a charge of +1, it has 1 As at 1.56 Å and 1 Al at 1.80 Å. At a charge of −1, it has 2 Al at 1.84 to 1.87 Å.", "The following capture's numbers are only for information, and aren't settled, since one of its two states is never stable. At a charge of 0 the defect can capture an electron from the conduction-band bottom, which frees 1.54 eV. The atoms then move, by 3.2 amu^½ Å in mass-weighted distance, and give 0.75 eV to phonons, so the emission peaks at 0.79 eV. Of that relaxation, 0.08 eV is the correction for the cell's size, mostly for the ions' polarisation beyond it. The motion and its forces are only those within the cell. By the forces that set off that motion, the phonons' mean energy is 68 meV, and so the Huang–Rhys factor is 11. That makes the band 0.53 eV wide at half its height in the cold, and 0.57 eV at 300 K. The two states' parabolas cross 0.21 eV up, which is the classical barrier to capture without light. Any error in HSE06's gap passes into these energies. This capture is at the level (0/−1), 0.55 eV above the valence-band top and 1.54 eV below the conduction-band bottom. That isn't among the levels above, since the state at a charge of 0 misses being stable by 0.48 eV where it comes nearest. In that state the hole traps itself. 30% of its orbital is on one H, with 27% on one As nearby. The H's 2 bonds to Al, of 1.84 to 1.87 Å, lengthen by 0.13 Å. The angle between those two bonds opens from 119° to 141°.", "With the Fermi level at the valence-band top, the formation energy is 2.64 eV at a charge of 0. By these runs that charge is never stable.", "H₂ is taken as no richer than at 1000 K and 1 bar, and all else is at 0 K.", "The chemical potentials rest on energies at 0 K in r²SCAN, by our DFT code, of the elements, the host and any competing phases, each relaxed within its symmetry and searched for lower magnetic states in small cells. Those phases were picked from lists of known and predicted crystals by earlier calculations and learned potentials' estimates, so one may have been missed. Unmeasured cells that seem to be only the host with a little of the guest weren't counted."], "on HSE06": ["Our DFT code then relaxed the perfect cell and four of the defect's structures in HSE06, on the same lattice. The perfect cell's atoms hardly moved. The valence-band top is the perfect cell's highest level, moved by HSE06's step from its k-point to the true top, and the gap of 2.1 eV is HSE06's by our DFT code.", "At each structure's end our DFT code searched for a lower electronic state, with the net spin free. The atoms were held in that search, so it can miss a state that is lower only once they have moved. For the states that count it found none more than 0.03 eV lower.", "With r²SCAN, VASP also relaxed the states that are stable or nearly so in a larger supercell, of 128 atoms whose images lie 16.1 Å apart, and corrected them likewise. That changed their energies by 0.00 eV at +1, +0.07 eV at 0 and −0.01 eV at −1. HSE06 wasn't run in that cell, and its energies at those charges are given the same changes. Any other charge takes the change of the nearest one that was repeated without a trapped carrier. Where its own hole is spread and not trapped, that state takes the change of the one without it.", "As the Fermi level rises through the gap, the defect's charge goes from +1 to −1. (+1/−1) lies 1.03 eV above the valence-band top and 1.06 eV below the conduction-band bottom. It takes more than one electron at once (negative U), and there the charge 0 lies 0.63 eV higher.", "Counting from the valence-band top, the study from r²SCAN's energies, in the same gap, has (+1/−1) at 1.03 eV.", "At a charge of +1, it has 1 As at 1.52 Å and 1 Al at 1.85 Å. At a charge of −1, it has 2 Al at 1.84 to 1.87 Å.", "The defect's own relaxation in HSE06 gained 0.01 eV at +1, 0.02 eV at 0 and 0.00 eV at −1.", "From H₂ gas at 1000 K and 1 bar, whatever else that would form, H⁺ costs 1.13 eV with the Fermi level at the valence-band top."], "on DD-RSH-CAM": ["Our DFT code then relaxed the perfect cell and four of the defect's structures in DD-RSH-CAM, on the same lattice. The perfect cell's atoms hardly moved. The valence-band top is the perfect cell's highest level, moved by DD-RSH-CAM's step from its k-point to the true top, and the gap of 2.2 eV is DD-RSH-CAM's by our DFT code. DD-RSH-CAM's share of exact exchange falls from 100% at short range to 12% at long range, which is the inverse of the crystal's electronic permittivity, and is half way between at 0.4 Å.", "At each structure's end our DFT code searched for a lower electronic state, with the net spin free. The atoms were held in that search, so it can miss a state that is lower only once they have moved. For the states that count it found none more than 0.03 eV lower.", "With r²SCAN, VASP also relaxed the states that are stable or nearly so in a larger supercell, of 128 atoms whose images lie 16.1 Å apart, and corrected them likewise. That changed their energies by 0.00 eV at +1, +0.07 eV at 0 and −0.01 eV at −1. DD-RSH-CAM wasn't run in that cell, and its energies at those charges are given the same changes. Any other charge takes the change of the nearest one that was repeated without a trapped carrier. Where its own hole is spread and not trapped, that state takes the change of the one without it.", "As the Fermi level rises through the gap, the defect's charge goes from +1 to −1. (+1/−1) lies 1.12 eV above the valence-band top and 1.12 eV below the conduction-band bottom. It takes more than one electron at once (negative U), and there the charge 0 lies 0.62 eV higher.", "Counting from the valence-band top, the study from r²SCAN's energies, in HSE06's gap of 2.1 eV, has (+1/−1) at 1.03 eV. That puts (+1/−1) 1.06 eV below HSE06's conduction-band bottom.", "At a charge of +1, it has 1 As at 1.51 Å and 1 Al at 1.84 Å. At a charge of −1, it has 2 Al at 1.84 to 1.87 Å.", "The defect's own relaxation in DD-RSH-CAM gained 0.01 eV at +1, 0.02 eV at 0 and 0.00 eV at −1.", "From H₂ gas at 1000 K and 1 bar, whatever else that would form, H⁺ costs 1.05 eV with the Fermi level at the valence-band top."]}, "run_times": ["HSE06 single point, with a search for lower states, in our DFT code (54 atoms): 495 s on 8 vCPUs (AMD EPYC).", "HSE06 relaxation, with a search for lower states, in our DFT code, 5 runs (54 to 55 atoms): 156 to 1,329 s each on 8 vCPUs (AMD EPYC, Intel Xeon).", "HSE06 band edges of the host in our DFT code (2 atoms): 24 s on 16 vCPUs (Intel Xeon).", "DD-RSH-CAM single point, with a search for lower states, in our DFT code (54 atoms): 322 s on 8 vCPUs (AMD EPYC).", "DD-RSH-CAM relaxation, with a search for lower states, in our DFT code, 5 runs (54 to 55 atoms): 162 to 4,489 s each on 8 vCPUs (AMD EPYC, Intel Xeon).", "DD-RSH-CAM band edges of the host in our DFT code (2 atoms): 10 s on 16 vCPUs (AMD EPYC).", "HSE06 single point of a reference in our DFT code (2 atoms): 5 s on 8 vCPUs (AMD EPYC).", "DD-RSH-CAM single point of a reference in our DFT code (2 atoms): 7 s on 8 vCPUs (AMD EPYC).", "r²SCAN single point, with a search for lower states, in our DFT code, 3 runs (54 to 55 atoms): 40 to 53 s each on 8 vCPUs (AMD EPYC).", "r²SCAN single point of a reference in our DFT code (2 atoms): 4 s on 8 vCPUs (AMD EPYC)."]}